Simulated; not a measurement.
{"formula": "VCo2Al3", "space_group": "P4/mmm", "property": "optical response and colour of a metal", "method": {"name": "r²SCAN", "program": "dft", "known_error": "In our tests on 21 metals, its reflectance near 633 nm missed the measured one by 4 percentage points in the median, but by 19 to 28 in copper, TiN and AuAl₂, and in an earlier test by 38 in VN."}, "notes": ["The spectrum is that of independent particles, without local fields or spin–orbit coupling. The free electrons' damping isn't calculated, but taken as 0.1 eV. The transitions between bands are smeared by 0.1 eV, and their lifetimes, which would smooth peaks and dips, are left out.", "A reflectance is a flat surface's at normal incidence, and the colour is that of its mirror reflection in daylight. They and ε are means over polarisations. The film is free-standing and has that mean ε, and the sunlight is AM1.5G. The sphere is far smaller than the wavelength, and a value for a range is a mean over photon energy.", "These are the figures of the magnetic order that is given, and can change much with that order. The plasma energy and colour can be far off if the moments are false.", "The lowest plasmon is taken as the first energy at which ε₁ rises through zero with an ε₂ under 2, or under 5 if that zero is sharp. The strongest peak of energy loss can lie far higher. Over 8 eV ε₁ often grazes zero, so the plasmon can be many eV wide, and another zero could have counted. Its energy hasn't been tested against measurement.", "The remaining notes are on the crystal's structure and ground state.", "r²SCAN puts the magnetic metals Cr, Fe and Co too low in energy beside many of their compounds, so one that has been made can seem unstable, most of all where that element is among its competing phases.", "r²SCAN can give a metal moments that are too large, or that the real one lacks, and can choose the wrong order."], "values": {"unscreened_plasma_energy_of_free_electrons_eV": 2.78, "least_unscreened_plasma_energy_over_polarisations_eV": 1.99, "polarisation_of_plasmon_and_onset": "across c", "lowest_plasmon_eV": 18.75, "interband_onset_eV": null, "reflectance_percent": {"450 nm": 51, "550 nm": 57, "633 nm": 58, "650 nm": 58}, "permittivity_at_633_nm": {"ε1": -0.14, "ε2": 26}, "interband_ε2": {"0.5 eV": 21, "0.75 eV": 21, "1 eV": 35, "1.25 eV": 39, "1.5 eV": 33, "2 eV": 26, "3 eV": 13, "5 eV": 8.7}, "plasmonic_quality_−ε1/ε2_at_633_nm": 0.01, "colour_CIELAB": {"L*": 80, "a*": -1, "b*": 6, "C*": 6}, "sunlight_absorbed_by_an_opaque_piece_percent": 44, "daylight_through_a_10_nm_film_percent": 21, "width_of_hyperbolic_range_eV": 0.0, "absorption_of_a_small_sphere_in_water_um2_per_um3": {"400 to 700 nm": 15, "700 to 1350 nm": 3.5}, "mean_interband_ε2_from_800_to_2500_nm": 31}, "structure": {"cell": {"a": 2.759, "c": 9.885}, "sites": [["V", "1a", 0, 0, 0], ["Co", "2g", 0, 0, 0.3495], ["Al", "1d", 0.5, 0.5, 0.5], ["Al", "2h", 0.5, 0.5, 0.2009]], "relaxed_in": "r²SCAN", "starting_structure": "a calculated one from the Alexandria database"}, "ground_state": {"method": "r²SCAN", "program": "dft", "energy_above_hull_meV_per_atom": 19, "magnetic_order": "antiferromagnetic"}, "notes_on_the_results": {"notes": ["The free electrons' plasma energy is 2.78 eV (3.1 across c and 2.0 along c). The plasmon is given for light polarised across c, where the crystal conducts best. That polarisation's ε₁ first rises through zero at 0.54 eV, but with an ε₂ of 30 that is too damped to count as a plasmon. The lowest zero that is sharp, or has little loss, is the plasmon at 18.75 eV.", "Up to 8 eV, the mean ε₂ of the transitions between bands has local peaks of 41 at 1.2 eV and 10 at 5.6 eV. For light polarised across c, the ε₂ of the transitions between bands is already over 1 at 0.3 eV, the lowest energy that is looked at, so no onset is given. A clear window, in which it stays under 1 just above the plasmon, is looked for only where the plasmon lies under 5 eV.", "At 633 nm, by axis, ε is 1.9 + 24i across c and −4.2 + 31i along c. Depending on the polarisation, it reflects 55% across c and 63% along c, a contrast of 8 points.", "Between 0.5 and 5 eV, a small sphere of it in water absorbs with its most prominent peak at 4.03 eV, where its cross-section for each volume is 46 μm² per μm³ and ε is −1.5 + 6.2i for the polarisation that absorbs most. The sphere's plasmon needs ε₁ near −3.5 and a small ε₂.", "From 5.66 eV to 6.57 eV, ε₁ is negative for one polarisation and positive for another, and that is the widest of several such stretches. But to count as hyperbolic it has to be larger in size than ε₂ in both, and no such range is 0.05 eV wide. Within that stretch it comes nearest at 6.12 eV, where ε is 0.93 + 9.2i across c and −0.99 + 9.2i along c."]}, "run_times": {"this_property": ["r²SCAN single point with independent-particle optics (12 atoms, 588 k-points, 147-point k-mesh for the optics, 136 bands, k·p interpolation between the k-points, spin-polarised): 32 s on 16 vCPUs (AMD EPYC)."]}}